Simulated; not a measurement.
{"material": "amorphous As₄₀Ge₁₉Se₄₁", "family": "infrared chalcogenide glasses", "design": {"base": "Se", "second": "Ge", "second_percent": 19, "third": "As", "third_percent": 40, "fourth": null, "fourth_percent": 0}, "nominal_atomic_percent": {"As": 40.0, "Ge": 19.0, "Se": 41.0}, "method": "One cell of this glass, which learned potentials quenched from the melt and DFT then relaxed. One cell's values scatter about the glass's. The melts were cooled under a load, which was chosen to bring six trial glasses near their measured densities. So fast a quench leaves more disorder than a real glass has, and the composition may really crystallise or unmix. VASP then calculated the cells in r²SCAN+rVV10 at one k-point, without spin. A cell counts as relaxed if no force is over 0.15 eV/Å. A learned potential proposes how the ions follow a strain or a field, and directions in which it slides are pinned. That can leave one cell's modulus a fifth too high. The moduli are Voigt's averages, an upper bound. Neighbours are counted within 0.4 Å of the sum of their covalent radii but not across four-membered rings, and their means are over the atoms. The mean bond length averages each kind of bond's median. The formation energy is from the elements' crystals and molecules, whose runs had their own cutoff and k-meshes, with no correction. The electrons' responses are plain r²SCAN's. The spectrum is of independent electrons on a finer mesh, with the empty bands raised by HSE06's shift. Tauc's line is fitted where α is 100,000 to 400,000 per cm. The index is at 1550 nm, from that spectrum alone. The index leaves out the defects' absorption, below the Tauc gap or under 0.25 eV in r²SCAN. A nearly gapless cell's index can be a fifth from the others'.", "check_against_measurements": {"summary": "Against measurements on chalcogenide films and glasses, this method's mean error, and its root-mean-square error in a change, were: density 3% low and 4% (32 cases, and 1 with no value); Young's modulus 14% low and 20% (32 cases); index 7% high and 11% (18 cases); dielectric constant κ 4% high and 24% (8 cases, and 2 with no value); Tauc gap 22% low and 29% (27 cases). Over amorphous materials of all sorts, they were 1% high and 2% for 50 bond lengths, and 1% high and 13% for 53 coordination numbers. Between like materials the Tauc gap did no better than predicting no change. There were too few cases to judge dielectric constant κ. No formation energy or thermal conductivity was compared.", "properties": {"density": {"bar": "met", "least_change_taken_as_resolved": "10%"}, "Young's modulus": {"bar": "missed, with an error in a change of 20%, against a bar of 13% and 44% for predicting no change", "least_change_taken_as_resolved": "22%"}, "refractive index": {"bar": "missed, with an error in a change of 11%, against a bar of 3.5% and 22% for predicting no change", "least_change_taken_as_resolved": "13%"}, "mean bond length": {"bar": "missed, with an error in a change of 2.7% among films, against a bar of 2% and 22% for predicting no change", "least_change_taken_as_resolved": "4%"}, "mean coordination number": {"bar": "missed, with an error in a change of 13% (15% among films), against a bar of 10% and 69% for predicting no change", "least_change_taken_as_resolved": "17%"}}, "failed": {"Tauc gap, between like materials": "an error in a change of 29%, against a bar of 9% and 24% for predicting no change"}}, "atoms_in_the_cell": {"As": 40, "Ge": 19, "Se": 41}, "density_g_per_cm3": 4.553, "youngs_modulus_gpa": 21.323, "mean_coordination": 2.8, "mean_bond_length_angstrom": 2.438, "formation_energy_ev_per_atom": -0.056, "bulk_modulus_gpa": 15.753, "shear_modulus_gpa": 8.366, "failures": [], "structure_from_the_learned_potential": {"cubic_cell_side_angstrom": 13.991, "positions_angstrom": {"As": [[4.572, 1.081, 2.446], [0.368, 1.61, 10.513], [1.733, 10.152, 5.716], [4.072, 12.819, 12.465], [5.964, 11.16, 4.433], [9.118, 4.295, 4.681], [8.345, 2.937, 2.771], [0.471, 1.77, 12.956], [10.378, 5.935, 9.514], [12.487, 9.701, 6.444], [10.908, 5.818, 3.848], [9.376, 10.063, 2.825], [1.94, 3.611, 1.874], [5.902, 2.713, 7.785], [8.733, 13.437, 10.748], [5.711, 9.504, 2.672], [12.92, 13.799, 13.088], [6.342, 13.627, 13.2], [6.05, 1.67, 0.548], [7.488, 10.227, 1.164], [2.093, 8.937, 13.529], [2.611, 0.606, 13.4], [11.644, 3.877, 9.964], [0.218, 8.156, 5.38], [13.899, 4.878, 1.267], [5.65, 3.372, 5.392], [0.248, 11.175, 7.418], [12.052, 0.898, 11.012], [0.254, 5.105, 11.798], [4.137, 8.606, 10.543], [8.832, 0.812, 3.823], [2.436, 0.028, 1.747], [8.907, 10.958, 10.84], [9.964, 13.191, 8.588], [12.3, 13.186, 9.304], [6.13, 13.423, 3.342], [10.113, 3.142, 0.982], [12.655, 11.14, 10.647], [7.162, 12.616, 1.286], [0.122, 3.939, 9.636]], "Ge": [[8.623, 6.129, 0.552], [6.483, 5.796, 9.291], [9.37, 13.622, 1.754], [11.063, 1.272, 4.576], [12.531, 7.919, 8.127], [3.853, 11.414, 8.588], [7.546, 7.978, 3.504], [0.206, 7.496, 10.904], [4.553, 0.207, 10.438], [5.305, 5.785, 5.953], [0.449, 7.261, 1.711], [7.088, 7.771, 11.636], [6.707, 13.543, 9.359], [12.792, 4.277, 3.375], [1.64, 1.238, 4.626], [4.163, 2.493, 13.274], [2.341, 4.643, 4.157], [2.176, 11.871, 3.953], [13.538, 13.057, 6.008]], "Se": [[0.33, 12.086, 12.087], [2.949, 11.631, 1.701], [0.222, 4.776, 5.242], [10.875, 11.183, 12.252], [4.391, 5.815, 8.189], [3.344, 13.438, 5.242], [8.589, 4.086, 13.364], [2.63, 10.438, 10.387], [5.554, 9.448, 12.33], [6.073, 5.606, 11.633], [2.77, 7.802, 1.561], [12.702, 1.904, 2.951], [2.758, 7.181, 11.919], [3.458, 4.558, 0.263], [7.832, 4.073, 8.393], [6.998, 7.389, 5.847], [8.347, 11.13, 4.744], [6.209, 11.285, 8.736], [3.014, 13.65, 8.677], [9.867, 1.022, 13.894], [11.216, 13.142, 5.672], [6.796, 6.123, 2.015], [9.708, 10.768, 8.56], [0.277, 1.182, 6.695], [3.575, 6.643, 4.52], [10.926, 6.397, 7.217], [10.724, 3.08, 6.062], [10.73, 6.589, 1.573], [4.328, 2.591, 10.889], [13.946, 12.575, 3.686], [9.022, 7.893, 12.972], [11.543, 7.902, 10.34], [13.288, 8.681, 3.243], [11.95, 4.51, 12.274], [7.022, 0.672, 7.244], [3.251, 3.092, 5.763], [7.542, 7.939, 9.298], [13.74, 8.411, 13.726], [3.733, 9.721, 6.827], [10.855, 11.854, 1.811], [0.713, 7.113, 8.453]]}}, "structure_relaxed_by_dft": {"cubic_cell_side_angstrom": 14.056, "positions_angstrom": {"As": [[4.536, 0.998, 2.445], [0.412, 1.786, 10.917], [1.72, 10.214, 5.798], [4.552, 12.744, 12.591], [5.918, 11.115, 4.362], [9.222, 4.375, 4.72], [8.466, 2.99, 2.785], [0.31, 1.894, 13.406], [10.447, 5.99, 9.546], [12.517, 9.771, 6.446], [11.019, 5.89, 3.876], [9.468, 10.145, 2.928], [1.815, 3.536, 1.825], [5.901, 2.709, 7.749], [8.789, 13.565, 10.736], [5.796, 9.503, 2.544], [12.949, 13.907, 13.246], [6.617, 13.809, 13.304], [5.998, 1.742, 0.614], [7.665, 10.277, 1.153], [2.14, 8.884, 13.504], [2.455, 0.293, 13.276], [11.838, 4.012, 9.96], [0.183, 8.253, 5.345], [13.881, 4.889, 1.221], [5.625, 3.365, 5.337], [0.216, 11.224, 7.49], [12.128, 1.059, 11.22], [0.182, 5.321, 11.951], [4.175, 8.629, 10.521], [8.846, 0.87, 3.898], [2.424, 13.993, 1.615], [8.977, 11.085, 10.858], [10.066, 13.4, 8.599], [12.387, 13.466, 9.42], [6.092, 13.412, 3.376], [10.269, 3.164, 1.03], [12.691, 11.352, 10.69], [7.218, 12.666, 1.323], [0.264, 4.045, 9.831]], "Ge": [[8.691, 6.124, 0.532], [6.522, 5.744, 9.294], [9.418, 13.698, 1.848], [11.092, 1.29, 4.666], [12.539, 7.956, 8.109], [3.896, 11.475, 8.67], [7.592, 7.951, 3.468], [0.214, 7.667, 10.892], [4.655, 0.103, 10.584], [5.275, 5.771, 5.948], [0.405, 7.285, 1.665], [7.099, 7.665, 11.703], [6.726, 13.623, 9.362], [12.836, 4.286, 3.363], [1.608, 1.139, 4.586], [3.989, 2.213, 13.36], [2.323, 4.616, 4.09], [2.185, 11.917, 4.018], [13.585, 13.158, 6.119]], "Se": [[0.346, 12.231, 12.1], [2.937, 11.609, 1.772], [0.219, 4.724, 5.217], [10.919, 11.292, 12.323], [4.411, 5.759, 8.211], [3.381, 13.476, 5.291], [8.694, 4.06, 13.45], [2.674, 10.479, 10.46], [5.586, 9.361, 12.372], [6.136, 5.477, 11.634], [2.754, 7.73, 1.48], [12.657, 1.898, 2.956], [2.755, 7.144, 11.818], [3.363, 4.378, 0.201], [7.869, 4.02, 8.386], [6.989, 7.357, 5.81], [8.303, 11.208, 4.775], [6.277, 11.344, 8.751], [3.024, 13.68, 8.851], [9.999, 1.021, 0.011], [11.26, 13.175, 5.705], [6.82, 6.129, 1.956], [9.876, 10.96, 8.59], [0.313, 1.194, 6.756], [3.585, 6.617, 4.487], [10.831, 6.545, 7.205], [10.807, 3.151, 6.112], [10.765, 6.686, 1.607], [4.388, 2.475, 11.0], [0.017, 12.817, 3.774], [9.057, 7.879, 12.999], [11.518, 8.067, 10.289], [13.387, 8.829, 3.227], [11.88, 4.77, 12.269], [6.983, 0.65, 7.202], [3.254, 3.077, 5.74], [7.569, 7.892, 9.367], [13.825, 8.516, 13.747], [3.766, 9.824, 6.866], [10.916, 11.925, 1.979], [0.665, 7.131, 8.429]]}}, "run_times": ["melt and quench on a learned NEP in LAMMPS, and an anneal on PET-MAD-S 1.6, 6 runs (100 atoms): 709 to 776 s each on 4 vCPUs (Intel Xeon).", "r²SCAN+rVV10 relaxation in VASP, 6 runs (100 atoms): 490 to 795 s each on 16 vCPUs (AMD EPYC, Intel Xeon).", "r²SCAN response to a field in VASP, 3 runs (100 atoms): 1,829 to 3,075 s each on 16 vCPUs (AMD EPYC).", "r²SCAN+rVV10 force constants in VASP, 3 runs (100 atoms): 627 to 755 s each on 16 vCPUs (AMD EPYC, Intel Xeon).", "r²SCAN+rVV10 elastic constants in VASP, 6 runs (100 atoms): 682 to 1,736 s each on 16 vCPUs (AMD EPYC, Intel Xeon).", "HSE06 levels in VASP, 4 runs (100 atoms): 254 to 1,642 s each on 16 vCPUs (AMD EPYC).", "r²SCAN optical spectrum in VASP, 4 runs (100 atoms): 360 to 737 s each on 16 vCPUs (AMD EPYC, Intel Xeon).", "r²SCAN response to a field in VASP, with no result: 88 s on 16 vCPUs (Intel Xeon)."]}